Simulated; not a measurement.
{"formula": "WB2", "space_group": "P6_3/mmc", "property": "the elastic constants, and the bulk, shear and Young's moduli", "method": {"name": "small strains, starting from the crystal as relaxed in BEEF-vdW", "program": "VASP 6.6.1", "run_in": "BEEF-vdW", "as_run": ["VASP strained the relaxed crystal, in BEEF-vdW."], "in_general": "The cell is strained slightly along each independent direction, its atoms are relaxed, and the elastic constants are read from the stresses, in the ground state's own method and magnetic order. The moduli are Hill's means for a dense polycrystal at 0 K. They say how a perfect crystal gives at first, and nothing of when it yields or breaks. Our DFT code, VASP or ABINIT gives the forces and stresses, and our own scripts fit the constants to them. Outside our DFT code they also relax the atoms, and they correct VASP's stress for its cutoff.", "caveats": ["This compound was long called W₂B₅, but is now known to be W₂B₄."]}, "notes": ["VASP strained the relaxed crystal, in BEEF-vdW."], "structure": {"cell": {"a": 3.016, "c": 14.07}, "sites": [["W", "4f", "1/3", "2/3", 0.635], ["B", "2b", 0, 0, 0.25], ["B", "2c", "1/3", "2/3", 0.25], ["B", "4f", "1/3", "2/3", 0.023]], "relaxed_in": "BEEF-vdW", "starting_structure": "a calculated one from the Materials Project"}, "values": {"bulk_modulus_in_GPa": 322, "shear_modulus_in_GPa": 224, "Young's_modulus_in_GPa": 545}, "notes_on_the_results": {"notes": ["Elastic constants in GPa (atoms relaxed under strains of about 2%, x along a and y in the plane of a and b): C₁₁ = 596, C₁₂ = 145, C₁₃ = 188, C₃₃ = 679, C₄₄ = 222.", "A polycrystal, by Hill's mean: bulk modulus 322 GPa, shear modulus 224 GPa, Young's modulus 545 GPa, Poisson's ratio 0.22."]}, "run_times": {"this_calculation": ["The learned potential PET-OMat, finite-difference Hessian to precondition DFT's relaxation, 4 runs (12 atoms): 10 to 13 s each on 4 vCPUs (Intel Xeon), summing to 44 s.", "VASP, BEEF-vdW relaxation in a fixed cell for the elastic constants, 4 runs (12 atoms, 1,444 k-points, 3 steps): 4.4 to 14 min each on 16 vCPUs, summing to 33 min.", "Together these used 8.9 vCPU-hours."]}}